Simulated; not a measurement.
{"formula": "Ho2Rh3Ge5", "space_group": "Ibam", "property": "orbital make-up of the electronic states", "method": {"name": "r²SCAN, with Löwdin's projections of the states", "program": "our DFT code", "known_error": "In our tests on 61 crystals, our DFT code and VASP agreed within 0.05 eV on a centre and 1 point on a share nine times in ten, but another choice of orbitals often changes a share by 10 to 60% of itself, and typically moves a centre by 0.1 eV, or by 0.3 for an early metal's d and 0.7 for a metal's p."}, "notes": ["Our DFT code projects the states on free atoms' orbitals, made orthogonal by Löwdin's method, and our own script averages over energy, so counts and shares are approximate.", "A shell's centre is the mean energy of the middle 80% of its filled states, over all its element's atoms, and its marks are the means around their 10% and 90% points. Its count includes its share of the bonds, so a formally empty shell has one too.", "Energies are from the Fermi level, and states are counted down to −12 eV, or −17 for Ho 5d, Ge 4s and Ge 4p. A shell may have gaps between its marks, so its centre is a mean and needn't be a level. Weight in a distant band can pull a mark far out, and the centre too.", "Densities of states are of both spins, and are converged to about 5%, except beside narrow peaks and in dips. Those at the Fermi level are averaged over about 0.1 eV, so beside a steep edge they take in its tail.", "The rest of the states lies in shells that aren't named, such as most elements' outer s, or in no orbital, as between the atoms. Most metals' empty p shells aren't projected on, so their neighbours' counts and shares take in part of that weight.", "The d shell of Ho is wide enough to take in part of the neighbours' states, so its weight in the filled states and at the Fermi level can be too high.", "The remaining notes are on the crystal's structure and ground state.", "Ho is calculated as trivalent, with its 4f electrons held in the core, so their moment and levels are left out. Its PAW file is pslibrary's, regenerated with an added f projector that was set by agreement with VASP."], "caution": "The crystal's structure or ground state is in some doubt; see the notes after the results.", "values": {"filled_shells": {"Ho 5d": {"electrons_per_atom": 2.1, "centre_eV": -2.88, "lower_mark_eV": -8.5, "upper_mark_eV": -0.4}, "Rh 4d": {"electrons_per_atom": 8.4, "centre_eV": -3.15, "lower_mark_eV": -5.3, "upper_mark_eV": -1.3}, "Ge 4s": {"electrons_per_atom": 1.3, "centre_eV": -9.26, "lower_mark_eV": -11.7, "upper_mark_eV": -4.4}, "Ge 4p": {"electrons_per_atom": 2.7, "centre_eV": -3.77, "lower_mark_eV": -7.6, "upper_mark_eV": -0.9}}, "states_at_the_fermi_level_per_eV_per_atom": 0.44, "mean_states_per_eV_per_atom_in_ranges_from_the_fermi_level": {"−1.5 to 0 eV": 0.46, "−0.3 to 0 eV": 0.47, "0 to 0.3 eV": 0.47, "0 to 1.5 eV": 0.31}, "shares_at_the_fermi_level_percent": {"Rh 4d": 38, "Ge 4p": 31, "Ho 5d": 21, "Ge 4s": 5, "the rest": 5}, "states_at_the_fermi_level_per_eV_per_atom_of_its_element": {"Ho 5d": 0.46, "Rh 4d": 0.56, "Ge 4s": 0.045, "Ge 4p": 0.27}}, "structure": {"cell": {"a": 10.05, "b": 11.832, "c": 5.904}, "sites": [["Ho", "8j", 0.228, 0.3649, 0], ["Rh", "4a", 0, 0, 0.25], ["Rh", "8j", 0.107, 0.6426, 0], ["Ge", "4b", 0.5, 0, 0.25], ["Ge", "8g", 0, 0.2197, 0.25], ["Ge", "8j", 0.164, 0.0973, 0]], "relaxed_in": "r²SCAN", "starting_structure": "a calculated one from the Materials Project"}, "ground_state": {"method": "r²SCAN", "program": "our DFT code", "energy_above_hull_meV_per_atom": 4, "magnetic_order_without_4f_moments": "none"}, "notes_on_the_results": {"notes": ["Within 1.5 eV of the Fermi level the density of states, per eV and atom and averaged over about 0.1 eV, is highest (0.52) at −1.15 eV. Within 1.5 eV of the Fermi level it is lowest (0.16) at +0.55 eV.", "The remaining notes are on the crystal's structure and ground state.", "The crystal's relaxation began in space group C2/c with 20 atoms in the primitive cell, and ended within 0.03 Å of the higher symmetry of space group Ibam.", "Learned potentials relaxed some other structures of this formula and put them higher, and DFT didn't calculate them, so one may still be lower."]}, "run_times": {"this_property": ["Our DFT code, r²SCAN single point with density of states (20 atoms, 175 k-points, 1,053-point k-mesh for the density of states): 3.1 min on 16 vCPUs (Intel Xeon)."]}}